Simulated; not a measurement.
{"formula": "SrCa2Sc6O12", "space_group": "P-3", "property": "dielectric response", "method": {"name": "r²SCAN perturbation theory, at 0 K", "program": "dft"}, "notes": ["The indices and the reflectance, at normal incidence, hold well below the gap and above the vibrations, and the polarisability is by Clausius and Mossotti's relation. A single permittivity is a mean over directions, and the single index and the reflectance follow from the mean electronic permittivity. The principal indices are listed lowest first, and the birefringence is their spread.", "Tensors have x along a and y in the plane of a and b, and a Born tensor is that of the atom at its site's listed position, with a row for each direction of the field. An element's sites are numbered in the structure's order.", "The listed frequencies are harmonic, at Γ and transverse, with each degenerate set given once, and a negative one is imaginary. Stability away from Γ wasn't calculated.", "The remaining notes are on the crystal's structure and ground state.", "The gap in r²SCAN is typically 20 to 30% too narrow, by our tests."], "caution": "Some of these results are doubtful; see the notes after them.", "values": {"static_permittivity": null, "electronic_permittivity": 4.2, "ionic_permittivity": null, "refractive_index": 2.05, "principal_refractive_indices": [2.033, 2.033, 2.08], "birefringence": 0.047, "reflectance_below_the_gap": 0.118, "electronic_polarisability_Å3_per_formula_unit": 31.3, "static_permittivity_tensor": null, "electronic_permittivity_tensor": [[4.13, 0, 0], [0, 4.13, 0], [0, 0, 4.33]], "born_charges_e": [{"site": "Sr", "mean": 2.74, "tensor": [[3.08, 0.06, 0], [-0.06, 3.08, 0], [0, 0, 2.05]]}, {"site": "Ca", "mean": 2.46, "tensor": [[2.42, 0.02, 0], [-0.02, 2.42, 0], [0, 0, 2.53]]}, {"site": "Sc", "mean": 3.78, "tensor": [[3.65, -0.25, -0.01], [-0.2, 3.55, 0.02], [0, 0.02, 4.13]]}, {"site": "O1", "mean": -2.59, "tensor": [[-2.18, -0.55, -0.05], [-0.56, -2.92, 0.04], [-0.03, 0.01, -2.65]]}, {"site": "O2", "mean": -2.47, "tensor": [[-2.33, 0.07, -0.01], [0.06, -2.41, -0.02], [-0.01, -0.02, -2.66]]}], "infrared_active_frequencies_cm-1": [-61, 105, 140, 146, 152, 175, 206, 300, 312, 315, 316, 355, 357, 382, 392, 400, 464, 592, 623, 629], "permittivity_that_each_adds": null, "other_optical_frequencies_cm-1": [149, 159, 177, 180, 191, 193, 277, 311, 351, 371, 376, 391, 402, 412, 417, 429, 496, 537, 576, 663], "highest_polar_longitudinal_frequency_cm-1": 676}, "structure": {"cell": {"a": 9.632, "c": 3.164}, "sites": [["Sr", "1a", 0, 0, 0], ["Ca", "2d", "1/3", "2/3", 0.2483], ["Sc", "6g", 0.002, 0.3501, 0.2552], ["O", "6g", 0.1078, 0.8099, 0.2467], ["O", "6g", 0.1275, 0.525, 0.7498]], "relaxed_in": "r²SCAN", "starting_structure": "a calculated one from the Materials Project"}, "ground_state": {"method": "r²SCAN", "program": "dft", "energy_above_hull_meV_per_atom": 30, "magnetic_order": "none"}, "notes_on_the_results": {"notes": ["The static permittivity is too unsure to count as a result. A vibration at Γ is imaginary, at 61i cm⁻¹, so in r²SCAN the crystal would distort, unless zero-point motion or heat holds it. The ions' response holds only at a minimum. Moving the atoms along the vibration at 61i cm⁻¹ would lower the space group to P3. From the electrons and the real vibrations alone, the static permittivity would be 21.5 in the plane of a and b and 20.2 along c, with a mean of 21.1. That leaves out a polar vibration that came out imaginary or at zero, so a real crystal's value may be far higher for a field along that vibration's dipole.", "The lowest optical vibration's kinetic energy is 79% Sr and 13% O, and the highest one's 87% O.", "By site, the lowest vibration's kinetic energy is 79% Sr and 11% O1.", "The structure's symmetry forbids piezoelectricity."], "on_the_method": {"known_error": "In our tests against measurements, in r²SCAN, electronic permittivities under 5, in transition metals' compounds, were typically 10% off (4 crystals)."}}, "run_times": {"this_property": ["r²SCAN DFPT Γ-point phonons, permittivity and Born charges with their ground state (21 atoms, 45 k-points, further k-points of its own for the field's response): 52 s on 16 vCPUs (AMD EPYC)."]}}